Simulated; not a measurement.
{"formula": "ZrPt5Si", "space_group": "P4/mmm", "property": "electric field gradients and quadrupole couplings", "method": {"name": "r²SCAN", "program": "dft", "known_error": "These runs use's own PAW data, which differ from the ground state's."}, "notes": ["The gradients are for atoms at rest. Vzz is the tensor's principal value of largest size. A coupling is the size of eQVzz/h, for the isotope's tabulated quadrupole moment Q (Stone, IAEA, INDC(NDS)-0833, 2021). A site's number counts its element's sites in the structure's order.", "Spin–orbit coupling is left out, which can move the gradients at and beside Pt. In our tests it moved some heavy elements' by next to nothing, and Bi's in Bi₂Se₃ by over half."], "caution": "Some of these results are doubtful; see the notes after them.", "structure": {"cell": {"a": 4.004, "c": 6.945}, "sites": [["Zr", "1a", 0, 0, 0], ["Pt", "1c", 0.5, 0.5, 0], ["Pt", "4i", 0, 0.5, 0.2909], ["Si", "1d", 0.5, 0.5, 0.5]], "relaxed_in": "r²SCAN", "starting_structure": "a guess, made by putting other elements into another crystal's structure, and relaxing or resizing it with learned potentials"}, "values": {"sites": {"Zr": {"Vzz_1e21_V_per_m2": -0.13, "asymmetry": 0.0, "isotope": "91Zr", "quadrupole_coupling_size_MHz": 0.553, "highest_NQR_line_MHz": 0.166}, "Pt1": {"Vzz_1e21_V_per_m2": -6.98, "asymmetry": 0.0, "Vzz_axis": "along c"}, "Pt2": {"Vzz_1e21_V_per_m2": -8.18, "asymmetry": 0.22, "Vzz_axis": "at right angles to c"}, "Si": {"Vzz_1e21_V_per_m2": 0.98, "asymmetry": 0.0}}}, "ground_state": {"method": "r²SCAN", "program": "dft", "energy_above_hull_meV_per_atom": 0, "magnetic_order": "none"}, "notes_on_the_results": {"notes": ["By Löwdin's projections in the DFT code, Pt1's d orbitals hold 9.00 electrons, and dxy + dx²−y² − (dxz + dyz)/2 − dz² is 0.00, with z along the axis of Vzz; Pt2's d orbitals hold 8.99 electrons, and dxy + dx²−y² − (dxz + dyz)/2 − dz² is +0.07, with z along the axis of Vzz. These counts move charge from anions to cations, so they compare only between sites with like neighbours, and to about 0.03 electron. A positive imbalance makes Vzz more positive, but uneven p orbitals, which aren't counted, often outweigh it.", "The gradient at Pt1 and Pt2 is what is left of large parts that cancel.", "At Zr and Si, a coarser mesh of k-points may change the gradient by up to a quarter, or by 0.04 × 10²¹ V/m² where it is small.", "We haven't compared a gradient at Pt1 and Pt2 with measurement, so the known error doesn't cover it."]}, "run_times": {"this_property": ["r²SCAN single point with electric field gradients (7 atoms, 3,584 k-points): 75 s on 4 vCPUs (Intel Xeon).", "r²SCAN single point with electric field gradients on a coarser k-mesh as a check (7 atoms, 1,690 k-points): 26 s on 4 vCPUs (Intel Xeon).", "r²SCAN single point (7 atoms, 720 k-points): 18 s on 4 vCPUs (AMD EPYC).", "Together these used 7.9 vCPU-minutes."]}}